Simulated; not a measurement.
{"formula": "CuIn2F8", "space_group": "C2/m", "property": "altermagnetism and spin splitting", "method": {"name": "r²SCAN+U (U = 3 eV on Cu)", "program": "dft", "known_error": "Its classing of a given order agreed with a second analysis for all 137 antiferromagnets in our tests, so it is as sure as the calculated order and structure."}, "notes": ["The remaining notes are on the crystal's structure and ground state.", "In our tests on five chlorides and bromides, the gap in r²SCAN with a U was up to 1.5 eV too narrow. We have tested no fluoride, whose gap may be several eV too narrow.", "r²SCAN+U can choose the wrong magnetic order, or give one to a crystal that really has none."], "values": {"is_altermagnet": false, "largest_spin_moment_within_a_sphere_μB": 0.82}, "structure": {"cell": {"a": 8.78, "b": 6.645, "c": 4.91, "beta": 104.29}, "sites": [["Cu", "2a", 0, 0, 0], ["In", "4i", 0.3196, 0, 0.5717], ["F", "4i", 0.1433, 0, 0.7802], ["F", "4i", 0.4343, 0, 0.2398], ["F", "8j", 0.1496, 0.1959, 0.2831]], "relaxed_in": "r²SCAN+U (U = 3 eV on Cu)", "starting_structure": "a calculated one from the Alexandria database"}, "ground_state": {"method": "r²SCAN+U", "program": "dft", "energy_above_hull_meV_per_atom": 26, "magnetic_order": "antiferromagnetic"}, "notes_on_the_results": {"notes": ["In the calculated order, spins are opposed in all of the Cu–Cu pairs at 4.91 Å and in all at 5.51 Å. The real crystal's pattern can be another.", "It isn't an altermagnet, since a translation takes one spin's atoms to the other's, which makes the two spins' bands the same at every k-point. None of the orders that were searched is one."]}}